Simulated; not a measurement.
{"formula": "LaGa4", "space_group": "Imma", "property": "optical response and colour of a metal", "method": {"name": "r²SCAN", "program": "dft", "known_error": "In our tests on 21 metals, its reflectance near 633 nm missed the measured one by 4 percentage points in the median, but by 19 to 28 in copper, TiN and AuAl₂, and in an earlier test by 38 in VN."}, "notes": ["The spectrum is that of independent particles, without local fields or spin–orbit coupling. The free electrons' damping isn't calculated, but taken as 0.1 eV. The transitions between bands are smeared by 0.1 eV, and their lifetimes, which would smooth peaks and dips, are left out.", "A reflectance is a flat surface's at normal incidence, and the colour is that of its mirror reflection in daylight. They and ε are means over polarisations. The film is free-standing and has that mean ε, and the sunlight is AM1.5G. The sphere is far smaller than the wavelength, and a value for a range is a mean over photon energy.", "r²SCAN misplaces the f levels of La, so the transitions from or to them are unreliable.", "The lowest plasmon is taken as the first energy at which ε₁ rises through zero with an ε₂ under 2, or under 5 if that zero is sharp. The strongest peak of energy loss can lie far higher. Over 8 eV ε₁ often grazes zero, so the plasmon can be many eV wide, and another zero could have counted. Its energy hasn't been tested against measurement."], "caution": "The crystal's structure or ground state is in some doubt; see the notes after the results.", "structure": {"cell": {"a": 4.475, "b": 6.673, "c": 13.809}, "sites": [["La", "4e", 0, 0.25, 0.3827], ["Ga", "4a", 0, 0, 0], ["Ga", "4e", 0, 0.25, 0.6097], ["Ga", "8h", 0, 0.054, 0.8027]], "relaxed_in": "r²SCAN", "starting_structure": "a calculated one from the Alexandria database"}, "values": {"unscreened_plasma_energy_of_free_electrons_eV": 4.7, "least_unscreened_plasma_energy_over_polarisations_eV": 4.18, "polarisation_of_plasmon_and_onset": "along a", "lowest_plasmon_eV": 13.44, "interband_onset_eV": null, "reflectance_percent": {"450 nm": 67, "550 nm": 72, "633 nm": 72, "650 nm": 73}, "permittivity_at_633_nm": {"ε1": -19, "ε2": 30}, "interband_ε2": {"0.5 eV": 116, "0.75 eV": 75, "1 eV": 66, "1.25 eV": 56, "1.5 eV": 47, "2 eV": 29, "3 eV": 13, "5 eV": 7.6}, "plasmonic_quality_−ε1/ε2_at_633_nm": 0.63, "colour_CIELAB": {"L*": 88, "a*": -1, "b*": 3, "C*": 3}, "sunlight_absorbed_by_an_opaque_piece_percent": 27, "daylight_through_a_10_nm_film_percent": 15, "width_of_hyperbolic_range_eV": 0.0, "absorption_of_a_small_sphere_in_water_um2_per_um3": {"400 to 700 nm": 11, "700 to 1350 nm": 2.6}, "mean_interband_ε2_from_800_to_2500_nm": 67}, "ground_state": {"method": "r²SCAN", "program": "dft", "energy_above_hull_meV_per_atom": 82, "magnetic_order": "none"}, "notes_on_the_results": {"notes": ["The free electrons' plasma energy is 4.70 eV (5.4 along a, 4.2 along b and 4.4 along c). The plasmon is given for light polarised along a, where the crystal conducts best. With the transitions between bands, the lowest plasmon lies at 13.44 eV, where that polarisation's ε₁ rises through zero and ε₂, with the free electrons' part, is 0.18.", "For light polarised along a, the ε₂ of the transitions between bands is already over 1 at 0.3 eV, the lowest energy that is looked at, so no onset is given. A clear window, in which it stays under 1 just above the plasmon, is looked for only where the plasmon lies under 5 eV.", "At 633 nm, by axis, ε is −24 + 27i along a, −9.0 + 29i along b and −23 + 34i along c. Depending on the polarisation, it reflects 77% along a, 65% along b and 75% along c, a contrast of 11 points by the unrounded values.", "The absorption of a small sphere of it in water has no strong, clear peak between 0.5 and 5 eV, but rises to 65 μm² per μm³ by 5 eV. The sphere's plasmon needs ε₁ near −3.5 and a small ε₂.", "From 0.83 eV to 1.01 eV, ε₁ is negative for one polarisation and positive for another. But to count as hyperbolic it has to be larger in size than ε₂ in both, and no such range is 0.05 eV wide. Within that stretch it comes nearest at 0.95 eV, where ε is −46 + 74i along a, −3.6 + 53i along b and 1.8 + 81i along c.", "The remaining notes are on the crystal's structure and ground state.", "Another structure of this formula, one built by analogy with a form of LaAl₄, in space group I4/mmm, lies 82 meV per atom below the crystal."]}, "run_times": {"this_property": ["r²SCAN single point with independent-particle optics (10 atoms, 320 k-points, 160-point k-mesh for the optics, 148 bands, k·p interpolation between the k-points): 86 s on 4 vCPUs (AMD EPYC)."]}}